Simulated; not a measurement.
{"formula": "ReAlSi", "space_group": "P4/nmm", "property": "band gap", "method": {"name": "HSE06, without phonons or spin–orbit coupling, but for the values that name the coupling", "program": "dft", "known_error": "In our tests on 150 semiconductors to which it gave 1 to 4 eV, HSE06 missed the measured gap by 0.3 eV on average, and was up to about 1 eV too narrow in ionic ones."}, "notes": ["HSE06's band edges were sought on its k-mesh, at points where the ground state's bands lie at or near their edges, and where its own levels pointed to a narrower gap. So a place that symmetry doesn't fix is usually taken from those bands, and is only rough.", "The change that spin–orbit coupling makes to the gap is from HSE06 made self-consistent with it.", "In our tests on 16 gaps under 4 eV, HSE06 with the coupling was 0.2 eV narrower than measured on average, and it can be 1 eV narrower in an ionic crystal.", "Coordinates of k are in the reciprocal axes of the conventional cell."], "structure": {"origin_choice": 2, "cell": {"a": 3.174, "c": 8.043}, "sites": [["Re", "2c", 0.25, 0.25, 0.2314], ["Al", "2c", 0.25, 0.25, 0.5896], ["Si", "2c", 0.25, 0.25, 0.9152]], "relaxed_in": "r²SCAN", "starting_structure": "a calculated one from the Open Quantum Materials Database"}, "values": {"band_gap_eV": 1.02, "gap_type": "indirect", "valence_top_at": "Γ", "conduction_bottom_at": "near k = (0.22, 0, 0)", "least_direct_gap_eV": 1.64, "least_direct_gap_at": "Γ", "band_gap_with_spin_orbit_eV": 0.94, "least_direct_gap_with_spin_orbit_eV": 1.28}, "ground_state": {"method": "r²SCAN", "program": "dft", "energy_above_hull_meV_per_atom": 0, "band_gap_eV": 0.57, "band_gap_with_spin_orbit_eV": 0.49, "magnetic_order": "none"}, "run_times": {"this_property": ["HSE06 single point with band energies, 2 runs (6 atoms): 3 s (50 k-points, bands at 2 k-points) and 12 s (216 k-points, bands at 5 k-points) on 16 vCPUs.", "HSE06+SOC single point with band energies (6 atoms, 50 k-points, bands at 2 k-points): 28 s on 16 vCPUs (Intel Xeon).", "Together these used 11 vCPU-minutes."]}}